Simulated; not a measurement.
{"formula": "Li7VN4", "space_group": "P4_2/nmc", "property": "band gap's change with temperature", "method": {"name": "the non-adiabatic theory of Allen, Heine and Cardona, with r²SCAN's electrons and harmonic phonons from displaced atoms in a supercell, and a learned potential's thermal expansion", "program": "VASP 6.6.1, with our DFT code for the Born charges, the electronic permittivity and the expansion's effect on the gap; UPET 0.3.1 for the learned potentials; phonopy 4.13.0 to test the phonons; and our own scripts for the force constants, the longest polar waves, Fröhlich's estimate and the expansion", "known_error": "In our tests on tetrahedral group IV, III–V and II–VI semiconductors, 12 slopes near 300 K were typically 12% off measurement, mostly too gentle, and 15 zero-point shifts 40% off (most against the values in Miglio et al., arXiv:2011.12765), mostly too large in size, but other crystals may err far more: in LiH the method missed nearly all of the gap's measured fall from 0 to 300 K."}, "notes": ["Each shift, and each change of the cell, is from the static crystal, whose atoms are at rest. A band edge's shift is positive upward in energy. The edges' wave vectors are the ground state's, and a real or warm crystal may order its valleys otherwise. Excitons, spin–orbit coupling and the phonons' anharmonicity are left out.", "The thermal expansion is by the quasi-harmonic approximation to first order, in the learned potential PET-OMAD, on a structure that the potential relaxed and DFT didn't. Its strains are put on the cell that is given, and DFT gives their effect on the gap.", "Such potentials' expansions are typically 10 to 20% off measurement, and sometimes far more, and they often err on which axis expands more.", "The phonons were calculated in one supercell, of 96 atoms and with one wave vector for its electrons, and interpolated to a mesh of 12×12×16, with a correction for longer polar waves.", "A broadening of the levels by 20 meV leaves the polar phonons' part of the slope unsure by about 20%, and usually too steep.", "Fröhlich's binding, αħω, is what the field of the polar phonons alone would give a carrier at its band edge, and is only for comparison. Its mass is the square of the mean of √m over directions and over the edge's bands, a polar phonon's energy from the edge.", "The gap at 300 K is the ground state's gap plus the shift, so it has that gap's error.", "The remaining notes are on the crystal's structure and ground state.", "A real form can lie above another if it is made at high pressure or temperature. DFT can also misrank two forms, as r²SCAN puts rutile above anatase, and hcp Co above bcc.", "The gap in r²SCAN is typically 20 to 30% too narrow, by our tests."], "caution": "The crystal's structure or ground state is in some doubt; see the notes after the results.", "structure": {"origin_choice": 2, "cell": {"a": 6.708, "c": 4.841}, "sites": [["Li", "2a", 0.75, 0.25, 0.75], ["Li", "4d", 0.25, 0.25, 0.1696], ["Li", "8f", 0.0136, 0.9864, 0.25], ["V", "2b", 0.75, 0.25, 0.25], ["N", "8g", 0.25, 0.5251, 0.9623]], "relaxed_in": "r²SCAN", "starting_structure": "a measured one from the Crystallography Open Database"}, "values": {"slope_at_300_K_meV_per_K": -0.41, "zero_point_shift_meV": -405, "shift_at_300_K_meV": -463, "change_from_0_to_300_K_meV": -58, "band_gap_at_300_K_in_r²SCAN_eV": 2.16, "by_vibrations_at_a_fixed_lattice": {"slope_at_300_K_meV_per_K": -0.26, "zero_point_shift_meV": -358, "shift_at_300_K_meV": -390}, "by_thermal_expansion": {"slope_at_300_K_meV_per_K": -0.15, "zero_point_shift_meV": -47, "shift_at_300_K_meV": -73}, "valence_edge_at_a_fixed_lattice": {"at": "Γ", "slope_at_300_K_meV_per_K": 0.12, "zero_point_shift_meV": 159, "shift_at_300_K_meV": 174}, "conduction_edge_at_a_fixed_lattice": {"at": "Γ", "slope_at_300_K_meV_per_K": -0.14, "zero_point_shift_meV": -199, "shift_at_300_K_meV": -217}, "frohlich_coupling": {"hole": 2.0, "electron": 2.4}, "frohlich_binding_meV": {"hole": 148, "electron": 182}, "frohlich_mass_m_e": {"hole": 1.4, "electron": 2.0}, "mean_electronic_permittivity": 4.6, "mean_static_permittivity": 10.6, "mean_polar_phonon_meV": 75, "mean_phonon_meV": 57, "rms_displacement_along_one_axis_pm": {"Li": {"0 K": 8.0, "300 K": 10.5}, "N": {"0 K": 5.4, "300 K": 7.2}, "V": {"0 K": 3.5, "300 K": 5.6}}, "volume_change_in_a_learned_potential_percent": {"0 K": 2.18, "300 K": 3.32}, "axes_change_at_300_K_in_a_learned_potential_percent": {"a": 0.98, "c": 1.32}}, "ground_state": {"method": "r²SCAN", "program": "our DFT code", "energy_above_hull_meV_per_atom": 8, "band_gap_eV": 2.62, "magnetic_order": "none"}, "notes_on_the_results": {"notes": ["Relaxed again for the vibrations, in the same cell, the atoms move by up to 0.02 Å.", "A second learned potential, PET-MAD, gives its own expansion, likewise of a structure that it relaxed, which moves the gap by −44 meV at 0 K and −66 meV at 300 K, with a slope of −0.128 meV/K.", "Halving that mesh moves the shifts at 0 and 300 K by 3 and 3 meV, and the slope by 0.00 meV/K.", "In VASP's runs for the vibrations, the gap between the wave vectors of the ground state's edges is 2.63 eV before any shift.", "The remaining notes are on the crystal's structure and ground state.", "The crystal lies 8 meV per atom above another structure of this formula, in space group Pa-3."]}, "run_times": {"this_property": ["Our DFT code, r²SCAN single point, 8 runs (24 atoms): from 9 s (72 k-points) to 14 s (160 k-points) on 4 vCPUs (AMD EPYC), summing to 90 s.", "Our DFT code, r²SCAN DFPT permittivity and Born charges with their ground state (24 atoms, 72 k-points, further k-points of its own for the field's response): 11 s on 16 vCPUs (Intel Xeon).", "The learned potential PET-OMAD, relaxation, and quasi-harmonic phonons in supercells (24-atom unit cell): 4.7 min on 4 vCPUs (AMD EPYC).", "Our DFT code, r²SCAN single point with band energies, 7 runs (24 atoms, 48 k-points): from 9 s to 14 s (both of those: bands at 31 k-points) on 4 vCPUs (AMD EPYC), summing to 79 s.", "The learned potential PET-MAD, relaxation, and quasi-harmonic phonons in supercells (24-atom unit cell): 9.2 min on 4 vCPUs (AMD EPYC)."]}}